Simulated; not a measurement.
{"formula": "CrCoAlB2", "space_group": "Amm2", "property": "magnetic moments under pressure", "method": {"name": "r²SCAN, from cells of slightly less and more volume with the shape and atoms relaxed, at 0 K", "program": "dft", "known_error": "In our tests of r²SCAN on three strongly magnetic metals, the net moment's fall with pressure was within 12% of the measured one in two of them, but three times too small in YFe₂, and in 29 crystals whose d ln m/d ln V was 1 or more, another meta-GGA found no magnetic order in half, and typically differed by a factor of two in the rest."}, "notes": ["The remaining notes are on the crystal's structure and ground state.", "r²SCAN puts the magnetic metals Cr, Fe and Co too low in energy beside many of their compounds, so one that has been made can seem unstable, most of all where that element is among its competing phases.", "r²SCAN can give a metal moments that are too large, or that the real one lacks, and can choose the wrong order."], "caution": "The crystal's structure or ground state is in some doubt; see the notes after the results.", "values": {"log_moment_slope_with_log_volume": 6.33, "hydrostatic_bulk_modulus_GPa": 196}, "structure": {"cell": {"a": 2.916, "b": 2.888, "c": 10.992}, "sites": [["Cr", "2a", 0, 0, 0], ["Co", "2a", 0, 0, 0.3003], ["Al", "2b", 0.5, 0, 0.6522], ["B", "2b", 0.5, 0, 0.4433], ["B", "2b", 0.5, 0, 0.8551]], "relaxed_in": "r²SCAN", "starting_structure": "a calculated one from the Open Quantum Materials Database"}, "ground_state": {"method": "r²SCAN", "program": "dft", "energy_above_hull_meV_per_atom": 111, "magnetic_order": "antiferromagnetic"}, "notes_on_the_results": {"notes": ["With 2% less and more volume (steps of 0.02 in ln V), and the shape and atoms relaxed, in the same magnetic order, the pressure changes by +4.14 and −3.69 GPa, which is a bulk modulus of 196 GPa. Each 1% of volume changes a by 0.33%, b by 0.29% and c by 0.38%.", "The integral of the spin density's size, which is 0.43 μB per atom, changes by −12.13% when squeezed and by +13.18% when stretched, so d ln m/d ln V is 6.33.", "The remaining notes are on the crystal's structure and ground state.", "Against the structure on which the magnetic orders were first compared, the lowest one's relaxation strains the crystal by up to 1.0% and shifts atoms by up to 0.07 Å."]}, "run_times": {"this_property": ["r²SCAN relaxation in a fixed cell, 7 runs (10 atoms, 1,008 k-points, spin-polarised): from 16 s (3 steps) to 2.2 min (4 steps) on 16 vCPUs, summing to 6.2 min."]}}